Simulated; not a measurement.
{"formula": "Ta3O7F", "space_group": "Cmmm", "property": "band gap under pressure", "method": {"name": "r²SCAN, from cells of slightly less and more volume with the shape and atoms relaxed, at 0 K", "program": "dft", "known_error": "In our tests of r²SCAN on nine mostly stiff crystals without moments, the gap's dE/d ln V was on average 1.0 eV from the measured one and its dE/dP 7 meV per GPa, though a soft crystal's error per GPa can be many times that."}, "notes": ["The slopes leave out spin–orbit coupling, which can change them.", "The remaining notes are on the crystal's structure and ground state.", "The gap in r²SCAN is typically 20 to 30% too narrow, by our tests."], "caution": "Some of these results are doubtful; see the notes after them.", "structure": {"cell": {"a": 6.625, "b": 10.353, "c": 3.901}, "sites": [["Ta", "2a", 0, 0, 0], ["Ta", "4i", 0, 0.3162, 0], ["O", "2b", 0.5, 0, 0], ["O", "4j", 0, 0.2998, 0.5], ["O", "8p", 0.1898, 0.1415, 0], ["F", "2d", 0, 0, 0.5]], "relaxed_in": "r²SCAN", "starting_structure": "a calculated one from the Alexandria database"}, "values": {"gap_slope_with_pressure_meV_per_GPa": null, "gap_slope_with_log_volume_eV": null, "least_direct_gap_slope_with_log_volume_eV": 0.45, "hydrostatic_bulk_modulus_GPa": 241}, "ground_state": {"method": "r²SCAN", "program": "dft", "energy_above_hull_meV_per_atom": 62, "band_gap_eV": 2.52, "band_gap_with_spin_orbit_eV": 2.51, "magnetic_order": "none"}, "notes_on_the_results": {"notes": ["With 2% less and more volume (steps of 0.02 in ln V), and the shape and atoms relaxed, the pressure changes by +5.03 and −4.62 GPa, which is a bulk modulus of 241 GPa. Each 1% of volume changes a by 0.39%, b by 0.29% and c by 0.32%.", "The r²SCAN gap changes by −9 meV when squeezed and by −32 meV when stretched. Those make no single slope, as the top of the valence bands moves to another k-point when stretched. The squeezed side alone gives a dE/d ln V of 0.44 eV and the stretched side −1.58, and neither counts as a result.", "The least direct gap changes by −9 meV when squeezed and by +9 meV when stretched, so its dE/d ln V is 0.45 eV and its dE/dP is −1.9 meV per GPa.", "Its elastic constants didn't settle whether the structure is mechanically stable, and these results are for it with its symmetry kept.", "A slope of under 1 eV in the volume is within the method's error, so even its sign is unsure.", "The remaining notes are on the crystal's structure and ground state.", "The crystal lies 62 meV per atom above another structure of this formula, one from the Materials Project in space group Cmmm too but with its atoms arranged differently."]}, "run_times": {"this_property": ["r²SCAN relaxation in a fixed cell, 6 runs (11 atoms, 288 k-points): from 4 s (2 steps) to 12 s (5 steps) on 16 vCPUs, summing to 43 s.", "r²SCAN single point with band energies, 3 runs (11 atoms, 72 k-points): from 5 s (bands at 45 k-points) to 6 s (bands at 49 k-points) on 4 vCPUs (AMD EPYC), summing to 17 s.", "Together these used 13 vCPU-minutes."]}}